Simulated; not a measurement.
{"formula": "LiTiPdGa", "space_group": "F-43m", "property": "relaxed structure and formation energy", "method": {"name": "r²SCAN", "program": "dft", "known_error": "On alloys and other crystals with few anions or none in our tests, it missed measured formation enthalpies by 0.05 eV per atom and volumes by 1.5% on average. Its competing phases and elements may have used any of our builds. Put on one zero, their energies agreed within 0.13 meV per atom in nine of ten, but about one magnetic run in fifty ended in another state."}, "notes": ["A learned potential took the relaxation's first steps, and DFT finished it. No distortion of lower symmetry was looked for, except any that an order of spins or orbitals brings, so the crystal may be unstable against one.", "The hull is built from a list of measured and predicted phases of these elements, in the same method. Most of those were relaxed by a learned potential and then loosely by DFT, which in a few left the potential's cell as it was.", "In our tests the cohesive energies of 22 transition metals missed by 0.4 eV per atom on average, and a compound carries its elements' errors in proportion.", "Our list of phases has no other structure of this formula, so none was compared.", "In an intermetallic compound, boride, carbide or silicide of a transition metal, the gap in r²SCAN can be too wide as well as too narrow."], "values": {"formation_energy_eV_per_atom": -0.599, "energy_above_hull_meV_per_atom": 0, "cohesive_energy_eV_per_atom": 3.9, "band_gap_eV": 0.91, "gap_is_direct": false, "least_direct_gap_eV": 1.36, "density_g_per_cm3": 6.78, "volume_Å3_per_atom": 14.13, "magnetic_order": "none", "dimensions_of_bonding": 3, "is_polar": false, "nearest_neighbours_Å": {"Li–Ga": 2.64, "Ti–Pd": 2.64}, "neighbours": {"Li": "4 Ga at 2.64 Å, 4 Ti at 2.64 Å and 6 Pd at 3.05 Å", "Ti": "4 Pd at 2.64 Å, 4 Li at 2.64 Å and 6 Ga at 3.05 Å", "Pd": "4 Ti at 2.64 Å, 4 Ga at 2.64 Å and 6 Li at 3.05 Å", "Ga": "4 Li at 2.64 Å, 4 Pd at 2.64 Å and 6 Ti at 3.05 Å"}, "lowest_mixture_of_other_formulas": [{"formula": "Li3Pd3Ga2", "space_group": "R3m", "share_of_atoms": 0.526, "formation_energy_eV_per_atom": -0.627, "structure_is_by_analogy": true}, {"formula": "Ti5Ga3", "space_group": "I4/mcm", "share_of_atoms": 0.316, "formation_energy_eV_per_atom": -0.507, "structure_is_from": "the Materials Project"}, {"formula": "LiTiPd", "space_group": "P4/nmm", "share_of_atoms": 0.158, "formation_energy_eV_per_atom": -0.439, "structure_is_from": "Alexandria"}], "energy_above_that_mixture_meV_per_atom": -39}, "structure": {"cell": {"a": 6.092}, "sites": [["Li", "4a", 0, 0, 0], ["Ti", "4c", 0.25, 0.25, 0.25], ["Pd", "4b", 0.5, 0.5, 0.5], ["Ga", "4d", 0.75, 0.75, 0.75]], "relaxed_in": "r²SCAN", "before_relaxation": {"source": "a calculated one from the Open Quantum Materials Database", "space_group": "F-43m", "cell": {"a": 6.12}, "sites": [["Li", "4a", 0, 0, 0], ["Ti", "4c", 0.25, 0.25, 0.25], ["Pd", "4b", 0.5, 0.5, 0.5], ["Ga", "4d", 0.75, 0.75, 0.75]]}}, "notes_on_the_results": {"notes": ["The formation energy is relative to bcc Li, ω-Ti (lower in r²SCAN than its usual form), fcc Pd (ferromagnetic in r²SCAN, unlike the real metal; the moments lower that metal by about 10 meV per Pd atom) and α-Ga.", "The relaxed crystal is itself among the listed phases, one from our own calculations.", "No moments survive from a start with parallel spins.", "The band gap is indirect, from a point near k = (0.3, 0.3, 0) to X. The least direct gap lies at a point near k = (0.33, 0.33, 0). Here k is in the reciprocal axes of the conventional cell."]}, "run_times": {"relaxation_and_ground_state": ["The learned potential PET-MAD, first guess at the structure, which DFT may not use (4 atoms): 9 s on 4 vCPUs (AMD EPYC).", "r²SCAN single point, 3 runs (4 atoms): from 6 s (6×6×6 k-mesh, spin-polarised) to 8 s (9×9×9 k-mesh) on 4 vCPUs (Intel Xeon), summing to 21 s.", "r²SCAN relaxation (4 atoms, 7×7×7 k-mesh, 5 steps): 9 s on 4 vCPUs (Intel Xeon).", "r²SCAN single point with band energies, 2 runs (4 atoms, 7×7×7 k-mesh): 5 s (bands at 14 k-points) and 10 s (bands at 85 k-points) on 4 vCPUs (Intel Xeon).", "Together these used 3.6 vCPU-minutes."]}}